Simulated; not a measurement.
{"formula": "TaCrCo", "space_group": "Amm2", "property": "relaxed structure and formation energy", "method": {"name": "r²SCAN", "program": "dft", "known_error": "On magnetic metals in our tests, it missed measured formation enthalpies by 0.08 eV per atom and volumes by 2% on average. Its competing phases and elements may have used any of our builds. Put on one zero, their energies agreed within 0.13 meV per atom in nine of ten, but about one magnetic run in fifty ended in another state."}, "notes": ["A learned potential took the relaxation's first steps, and DFT finished it. No distortion of lower symmetry was looked for, except any that an order of spins or orbitals brings, so the crystal may be unstable against one.", "The values with spin–orbit coupling rest on a further run, with no atom moved and the spins started along c. All the others leave it out.", "The hull is built from a list of measured and predicted phases of these elements, in the same method. Most of those were relaxed by a learned potential and then loosely by DFT, which in a few left the potential's cell as it was.", "In our tests the cohesive energies of 22 transition metals missed by 0.4 eV per atom on average, and a compound carries its elements' errors in proportion.", "The states at the Fermi level are averaged over about 0.1 eV.", "A label such as Ta1 counts that element's sites, in the structure's order.", "The formation energy is relative to bcc Ta, antiferromagnetic bcc Cr and ferromagnetic fcc Co (lower in r²SCAN than its usual form).", "Our list of phases has no other structure of this formula, so none was compared.", "The relaxed crystal is itself among the listed phases, one from the Materials Project.", "r²SCAN puts the magnetic metals Cr, Fe and Co too low in energy beside many of their compounds, so one that has been made can seem unstable, most of all where that element is among its competing phases. In our tests, the formation energies of CoSb, Co₂P, Zr₂Co, HfCo₂, FeGe, FeSi and Cr₃Si lay about 0.1 to 0.2 eV per atom above measured ones, but those of Pt's alloys with Cr or Fe (CrPt₃, FePt, FePt₃ and Fe₃Pt) lay about as far below.", "r²SCAN can give a metal moments that are too large, or that the real one lacks, and can choose the wrong order."], "caution": "Some of these results are doubtful; see the notes after them.", "structure": {"cell": {"a": 7.962, "b": 4.804, "c": 8.283}, "sites": [["Ta", "4c", 0.1897, 0, 0], ["Ta", "4c", 0.3161, 0, 0.3332], ["Cr", "2a", 0, 0, 0.4951], ["Cr", "2b", 0.5, 0, 0.829], ["Cr", "4d", 0, 0.244, 0.2512], ["Co", "4c", 0.2505, 0, 0.6654], ["Co", "4e", 0.5, 0.2446, 0.0789]], "relaxed_in": "r²SCAN", "before_relaxation": {"source": "a calculated one from the Materials Project", "space_group": "Amm2", "cell": {"a": 7.955, "b": 4.792, "c": 8.165}, "sites": [["Ta", "4c", 0.1892, 0, 0], ["Ta", "4c", 0.3165, 0, 0.3324], ["Cr", "2a", 0, 0, 0.4928], ["Cr", "2b", 0.5, 0, 0.8276], ["Cr", "4d", 0, 0.245, 0.2501], ["Co", "4c", 0.2571, 0, 0.6628], ["Co", "4e", 0.5, 0.2469, 0.0702]]}}, "values": {"formation_energy_eV_per_atom": -0.027, "energy_above_hull_meV_per_atom": 111, "cohesive_energy_eV_per_atom": 5.42, "band_gap_eV": 0.0, "states_at_fermi_level_per_eV_per_atom": 0.99, "unenhanced_sommerfeld_coefficient_mJ_per_K2_per_mol_of_atoms": 2.33, "density_g_per_cm3": 12.24, "volume_Å3_per_atom": 13.2, "magnetic_order": "ferromagnetic", "kind_of_order_is_decided_in_this_method": false, "net_moment_μB_per_formula_unit": 1.73, "formation_energy_with_spin_orbit_eV_per_atom": -0.032, "band_gap_with_spin_orbit_eV": 0.0, "states_at_fermi_level_with_spin_orbit_per_eV_per_atom": 0.97, "dimensions_of_bonding": 3, "is_polar": true, "nearest_neighbours_Å": {"Cr–Cr": 2.34, "Co–Co": 2.35, "Cr–Co": 2.38, "Ta–Co": 2.79}, "neighbours": {"Ta1": "5 Co at 2.81 Å, 7 Cr (2 at 2.83, 4 at 2.84 and 1 at 2.85 Å) and 4 Ta (1 at 2.94, 2 at 2.95 and 1 at 3.02 Å)", "Ta2": "7 Co (2 at 2.79, 1 at 2.80 and 4 at 2.82 Å), 5 Cr (2 at 2.81, 1 at 2.85 and 2 at 2.86 Å) and 4 Ta (1 at 2.93, 1 at 2.94 and 2 at 2.95 Å)", "Cr1 and Cr3": "4 Cr at 2.34 to 2.46 Å, 2 Co at 2.44 to 2.45 Å and 6 Ta at 2.83 to 2.86 Å [icosahedron]", "Cr2": "6 Co (2 at 2.38, 2 at 2.40 and 2 at 2.41 Å) and 6 Ta (4 at 2.81 and 2 at 2.85 Å) [icosahedron]", "Co1": "4 Cr (1 at 2.40, 1 at 2.44 and 2 at 2.45 Å), 2 Co at 2.44 Å and 6 Ta (1 at 2.80, 3 at 2.81 and 2 at 2.82 Å) [icosahedron]", "Co2": "4 Co (1 at 2.35, 2 at 2.44 and 1 at 2.45 Å), 2 Cr at 2.38 and 2.41 Å and 6 Ta (2 at 2.79, 2 at 2.81 and 2 at 2.82 Å) [icosahedron]"}, "lowest_mixture_of_other_formulas": [{"formula": "TaCo", "space_group": "Pm-3m", "share_of_atoms": 0.667, "formation_energy_eV_per_atom": -0.207, "structure_is_from": "the Materials Project"}, {"formula": "Cr", "share_of_atoms": 0.333}], "energy_above_that_mixture_meV_per_atom": 111}, "notes_on_the_results": {"notes": ["The magnetic order is undecided, since the lowest states are too close to rank with confidence."]}, "run_times": {"relaxation_and_ground_state": ["The learned potential PET-OMat, first guess at the structure, which DFT may not use (12 atoms): 10 s on 4 vCPUs (AMD EPYC).", "r²SCAN single point, 31 runs: from 17 s (12 atoms, 216 k-points, light settings) to 21 min (24 atoms, 288 k-points, spin-polarised) on 4 vCPUs, summing to 87 min.", "r²SCAN single point, 8 runs (spin-polarised): from 34 s (12 atoms, 180 k-points, light settings) to 82 s (24 atoms, 108 k-points, light settings) on 16 vCPUs, summing to 6.6 min.", "r²SCAN single point (12 atoms, 180 k-points, spin-polarised, light settings): 3 s on one H100 GPU.", "r²SCAN relaxation, 2 runs (12 atoms, 256 k-points, spin-polarised): 91 s (9 steps) and 92 s (8 steps) on 16 vCPUs.", "r²SCAN relaxation, 9 runs: from 51 s (12 atoms, 256 k-points, 6 steps) to 10 min (24 atoms, 128 k-points, spin-polarised, 7 steps) on 4 vCPUs (Intel Xeon), summing to 56 min.", "r²SCAN relaxation (12 atoms, 576 k-points, spin-polarised, 4 steps): 7 s on one H100 GPU.", "r²SCAN single point, with its SCF unconverged, 3 runs (spin-polarised, light settings): from 7.1 min (12 atoms, 216 k-points) to 14 min (24 atoms, 108 k-points) on 4 vCPUs, summing to 32 min.", "r²SCAN single point, 3 runs (spin-polarised, light settings): from 82 s (12 atoms, 216 k-points) to 6.7 min (24 atoms, 108 k-points) on 16 vCPUs, summing to 11 min.", "r²SCAN single point, 6 runs (spin-polarised, light settings): from 3.2 min (12 atoms, 216 k-points) to 11 min (24 atoms, 108 k-points) on 4 vCPUs, summing to 48 min.", "r²SCAN single point, 2 runs (24 atoms, 108 k-points, spin-polarised, light settings): 91 s to 1.9 min each on one H100 GPU.", "r²SCAN single point with band energies (12 atoms, 576 k-points, bands at 244 k-points, spin-polarised): 4.8 min on 4 vCPUs (Intel Xeon Platinum 8488C).", "r²SCAN single point with density of states (12 atoms, 144 k-points, 1,152-point k-mesh for the density of states, spin-polarised): 3.3 min on 4 vCPUs (Intel Xeon Platinum 8124M).", "r²SCAN+SOC single point with density of states (12 atoms, 144 k-points, 1,152-point k-mesh for the density of states): 2.6 min on 16 vCPUs (Intel Xeon).", "Together these used 22 vCPU-hours and 3.6 min of an H100."]}}